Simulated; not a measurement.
{"formula": "Pb2HgO2Cl2", "space_group": "C2/m", "property": "Bader charges", "method": {"name": "r²SCAN+rVV10, with Bader's analysis of the density", "program": "our DFT code", "known_error": "In our tests on over 100 crystals, our DFT code's and VASP's mean charges of an element differed by 0.01 e in the median, and by about 0.3 e at most, in perchlorates, where our DFT code's match a calculation with all the electrons."}, "notes": ["A Bader charge is not an oxidation state: in a salt it's usually smaller, and in an alloy it also counts how the atoms share the space.", "Our own script averages the atoms' charges, and gives any maximum of the density on a bond between two like atoms of a non-metal or metalloid to those atoms.", "The values leave out spin–orbit coupling.", "The remaining notes are on the crystal's structure and ground state.", "The gap in r²SCAN+rVV10 is typically 20 to 30% too narrow, by our tests.", "With spin–orbit coupling a gap in r²SCAN+rVV10 is usually too narrow, so it needn't be nearer the real one than the gap without."], "values": {"mean_charges_e": {"Pb": 1.37, "Hg": 0.94, "O": -1.13, "Cl": -0.72}, "mean_basin_volumes_Å3": {"Pb": 23.1, "Hg": 20.6, "O": 13.3, "Cl": 28.6}}, "structure": {"cell": {"a": 11.723, "b": 3.907, "c": 7.841, "beta": 123.06}, "sites": [["Pb", "4i", 0.18, 0, 0.753], ["Hg", "2a", 0, 0, 0], ["O", "4i", 0.1933, 0, 0.0653], ["Cl", "4i", 0.4314, 0, 0.662]], "relaxed_in": "r²SCAN+rVV10", "starting_structure": "a calculated one from the Materials Project"}, "ground_state": {"method": "r²SCAN+rVV10", "program": "our DFT code", "energy_above_hull_meV_per_atom": 0, "magnetic_order": "none"}, "run_times": {"this_property": ["Our DFT code, r²SCAN+rVV10 single point with Bader charges (7 atoms, 288 k-points): 19 s on 4 vCPUs (AMD EPYC)."]}}